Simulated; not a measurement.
{"formula": "Rb5AlMo4O16", "space_group": "P1", "property": "relaxed structure and formation energy", "method": {"name": "r²SCAN", "program": "dft", "known_error": "On oxides and halides in our tests, it missed measured formation enthalpies by 0.07 eV per atom and volumes by 1% on average. Its competing phases and elements may have used any of our builds. Put on one zero, their energies agreed within 0.13 meV per atom in nine of ten, but about one magnetic run in fifty ended in another state."}, "notes": ["The hull is built from a list of measured and predicted phases of these elements, in the same method. Most of those were relaxed by a learned potential and then loosely by DFT, which in a few left the potential's cell as it was.", "In our tests the cohesive energies of 22 transition metals missed by 0.4 eV per atom on average, and a compound carries its elements' errors in proportion.", "A label such as Rb1 counts that element's sites, in the structure's order.", "The formation energy is relative to bcc Rb, fcc Al, bcc Mo and O₂ molecules.", "In a wide-gap oxide of Ti, V, Nb, Ta, Mo or W, the gap in r²SCAN is typically 0 to 15% below the measured edge of absorption, by our tests."], "caution": "Some of these results are doubtful; see the notes after them.", "structure": {"cell": {"a": 5.996, "b": 8.44, "c": 10.602, "alpha": 70.2, "beta": 84.7, "gamma": 86.72}, "sites": [["Rb", "1a", 0, 0, 0], ["Rb", "1a", -0.0326, 0.4738, 0.1978], ["Rb", "1a", 0.0366, 0.5773, 0.8315], ["Rb", "1a", 0.4221, 0.6771, 0.2707], ["Rb", "1a", 0.5357, 0.3561, 0.7403], ["Al", "1a", 0.6103, 0.1313, 0.449], ["Mo", "1a", 0.0716, 0.1388, 0.6209], ["Mo", "1a", 0.5121, 0.7792, 0.9069], ["Mo", "1a", 0.5222, 0.2192, 0.1244], ["Mo", "1a", 0.8573, 0.7441, 0.446], ["O", "1a", 0.082, 0.7011, 0.5451], ["O", "1a", 0.0308, 0.9389, 0.728], ["O", "1a", 0.0471, 0.2684, 0.7177], ["O", "1a", 0.2658, 0.7075, 0.0139], ["O", "1a", 0.2637, 0.3002, 0.0635], ["O", "1a", 0.3499, 0.1621, 0.5312], ["O", "1a", 0.5314, 0.0047, 0.154], ["O", "1a", 0.4937, 0.0012, 0.8334], ["O", "1a", 0.5456, 0.676, 0.7865], ["O", "1a", 0.5734, 0.2627, 0.2814], ["O", "1a", 0.6931, 0.5664, 0.4893], ["O", "1a", 0.6813, 0.928, 0.4537], ["O", "1a", 0.7378, 0.7182, 0.0119], ["O", "1a", 0.7372, 0.3081, 0.0025], ["O", "1a", 0.8467, 0.1994, 0.5051], ["O", "1a", 0.9682, 0.7764, 0.2805]], "relaxed_in": "r²SCAN", "before_relaxation": {"source": "a calculated one from the Alexandria database", "space_group": "P1", "cell": {"a": 6.134, "b": 8.882, "c": 10.932, "alpha": 69.08, "beta": 83.18, "gamma": 86.55}, "sites": [["Rb", "1a", 0, 0, 0], ["Rb", "1a", 0.0121, 0.4986, 0.2067], ["Rb", "1a", 0.0821, 0.599, 0.8384], ["Rb", "1a", 0.4453, 0.7177, 0.2735], ["Rb", "1a", 0.5931, 0.3572, 0.7482], ["Al", "1a", 0.6761, 0.1437, 0.4536], ["Mo", "1a", 0.1323, 0.1485, 0.6187], ["Mo", "1a", 0.5505, 0.7876, 0.917], ["Mo", "1a", 0.5802, 0.2405, 0.1334], ["Mo", "1a", 0.8744, 0.755, 0.4586], ["O", "1a", 0.0909, 0.6891, 0.5588], ["O", "1a", 0.0987, 0.9494, 0.721], ["O", "1a", 0.1022, 0.2641, 0.7211], ["O", "1a", 0.2915, 0.74, 0.0183], ["O", "1a", 0.3282, 0.3392, 0.0848], ["O", "1a", 0.4129, 0.1784, 0.5296], ["O", "1a", 0.5558, 0.0338, 0.1615], ["O", "1a", 0.5731, 0.0026, 0.8372], ["O", "1a", 0.578, 0.682, 0.8027], ["O", "1a", 0.66, 0.269, 0.2865], ["O", "1a", 0.6848, 0.5965, 0.4993], ["O", "1a", 0.7315, 0.9437, 0.4683], ["O", "1a", 0.7615, 0.7156, 0.0275], ["O", "1a", 0.7908, 0.315, 0.0018], ["O", "1a", 0.906, 0.2102, 0.5081], ["O", "1a", 0.9888, 0.786, 0.2935]]}}, "values": {"formation_energy_eV_per_atom": -2.307, "energy_above_hull_meV_per_atom": 48, "cohesive_energy_eV_per_atom": 5.2, "band_gap_eV": 3.48, "gap_is_direct": true, "least_direct_gap_eV": 3.48, "density_g_per_cm3": 3.62, "volume_Å3_per_atom": 19.33, "magnetic_order": "none", "dimensions_of_bonding": 3, "is_polar": true, "nearest_neighbours_Å": {"Mo–O": 1.7, "Al–O": 1.73, "Rb–O": 2.71}, "neighbours": {"Rb1": "11 O at 2.83 to 3.72 Å and 3 Mo (1 at 3.70, 1 at 3.73 and 1 at 3.78 Å)", "Rb2": "7 O at 2.73 to 3.34 Å [1 more O at 3.66 Å]", "Rb3": "9 O at 2.85 to 3.22 Å", "Rb4": "8 O at 2.71 to 3.53 Å and 1 Mo at 3.52 Å [1 more O at 3.79 Å]", "Rb5": "9 O at 2.77 to 3.55 Å [1 more O at 4.03 Å]", "Al": "4 O (1 at 1.73, 2 at 1.77 and 1 at 1.78 Å) [AlO₄ tetrahedron, angles 101 to 117°]", "Mo1, Mo2, Mo3 and Mo4": "4 O at 1.70 to 1.88 Å [MoO₄ tetrahedron, angles 106 to 114°]", "O1": "1 Mo at 1.73 Å and 2 Rb at 2.85 and 3.45 Å", "O2 and O11": "1 Mo at 1.70 to 1.75 Å and 2 Rb at 2.77 to 3.08 Å", "O3, O4 and O14": "1 Mo at 1.73 to 1.78 Å and 4 Rb at 2.83 to 3.30 Å", "O5": "1 Mo at 1.75 Å and 4 Rb at 2.82 to 3.55 Å", "O6 and O15": "1 Al at 1.77 to 1.78 Å, 1 Mo at 1.83 to 1.84 Å (Al–O–Mo 146 to 166°) and 1 Rb at 3.34 to 3.46 Å", "O7": "1 Mo at 1.73 Å and 3 Rb (1 at 2.71, 1 at 3.12 and 1 at 3.72 Å)", "O8": "1 Mo at 1.77 Å and 3 Rb (1 at 2.84, 1 at 3.30 and 1 at 3.65 Å)", "O9 and O16": "1 Mo at 1.75 to 1.76 Å and 3 Rb at 2.80 to 3.16 Å", "O10": "1 Al at 1.77 Å, 1 Mo at 1.88 Å (Al–O–Mo 133°) and 2 Rb at 2.93 and 3.53 Å", "O12": "1 Al at 1.73 Å and 1 Mo at 1.85 Å (Al–O–Mo 159°)", "O13": "1 Mo at 1.77 Å and 4 Rb at 2.73 to 3.12 Å"}, "shortest_distances_of_other_pairs_Å": {"Al–Mo": 3.35, "Rb–Rb": 3.58, "Rb–Al": 3.8}, "lowest_mixture_of_other_formulas": [{"formula": "Rb2Mo2O7", "space_group": "P-1", "share_of_atoms": 0.635, "formation_energy_eV_per_atom": -2.245, "structure_is_by_analogy": true}, {"formula": "Rb2MoO4", "space_group": "C2/m", "share_of_atoms": 0.269, "formation_energy_eV_per_atom": -2.275, "structure_is_from": "the Materials Project"}, {"formula": "Al2O3", "space_group": "R-3c", "share_of_atoms": 0.096, "formation_energy_eV_per_atom": -3.308, "structure_is_from": "the Materials Project"}], "energy_above_that_mixture_meV_per_atom": 48}, "notes_on_the_results": {"notes": ["DFT reaches this structure both by itself and after a learned potential has taken the relaxation's first steps. No distortion of lower symmetry was looked for, except any that an order of spins or orbitals brings, so the crystal may be unstable against one.", "The crystal's relaxation moved far from the starting structure.", "Through its 4 O, Al shares corners with 4 Mo. Through its 4 O, Mo1 shares corners with 2 Al. Through its 4 O, Mo2 shares no corner. Through their 4 O, Mo3 and Mo4 each share a corner with 1 Al. That count leaves out Rb.", "The Rb₂Mo₂O₇ in the mixture lies 6 meV per atom below a measured form, which is in space group Ama2 (COD 2015445).", "No moments survive from a start with parallel spins.", "The band gap is direct, at the zone-boundary point k = (0, 0.5, 0.5). The conduction bands are as low at the zone-boundary point k = (0, 0.5, 0), to within 0.01 eV. Here k is in the reciprocal axes of the conventional cell."]}, "run_times": {"relaxation_and_ground_state": ["The learned potential PET-MAD, first guess at the structure, which DFT may not use (26 atoms): 16 s on 4 vCPUs (AMD EPYC).", "r²SCAN single point, 3 runs (26 atoms): from 30 s (24 k-points, spin-polarised) to 38 s (96 k-points) on 16 vCPUs (Intel Xeon), summing to 1.7 min.", "r²SCAN relaxation, 2 runs (26 atoms): 21 s (24 k-points, 6 steps) and 26 s (12 k-points, 9 steps) on 16 vCPUs (Intel Xeon).", "r²SCAN single point with band energies, 2 runs (26 atoms, 24 k-points): 40 s (bands at 68 k-points) and 61 s (bands at 110 k-points) on 16 vCPUs (Intel Xeon).", "Together these used 67 vCPU-minutes."]}}